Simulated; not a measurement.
{"formula": "Na3P", "space_group": "P6_3cm", "property": "electric field gradients and quadrupole couplings", "method": {"name": "r²SCAN", "program": "dft", "known_error": "In our tests on 74 crystals, 83 quadrupole couplings of various elements lay typically 10% from the measured ones, and within 25% four times in five, though small ones can be far off."}, "notes": ["The gradients are for atoms at rest. Vzz is the tensor's principal value of largest size. A coupling is the size of eQVzz/h, for the isotope's tabulated quadrupole moment Q (Stone, IAEA, INDC(NDS)-0833, 2021). A site's number counts its element's sites in the structure's order."], "caution": "Some of these results are doubtful; see the notes after them.", "structure": {"cell": {"a": 8.546, "c": 8.766}, "sites": [["Na", "2a", 0, 0, 0], ["Na", "4b", "1/3", "2/3", 0.0542], ["Na", "6c", 0.3056, 0, 0.2046], ["Na", "6c", 0.3579, 0, 0.8662], ["P", "6c", 0.3313, 0, 0.5354]], "relaxed_in": "r²SCAN", "starting_structure": "a guess, made by putting other elements into another crystal's structure, and relaxing or resizing it with learned potentials"}, "values": {"sites": {"Na1": {"Vzz_1e21_V_per_m2": 2.35, "asymmetry": 0.0, "Vzz_axis": "along c", "isotope": "23Na", "quadrupole_coupling_size_MHz": 5.9, "highest_NQR_line_MHz": 2.95}, "Na2": {"Vzz_1e21_V_per_m2": 2.31, "asymmetry": 0.0, "Vzz_axis": "along c", "isotope": "23Na", "quadrupole_coupling_size_MHz": 5.8, "highest_NQR_line_MHz": 2.9}, "Na3": {"Vzz_1e21_V_per_m2": 0.96, "asymmetry": 0.96, "Vzz_axis": "at 81° to its shortest bond (to P)", "isotope": "23Na", "quadrupole_coupling_size_MHz": 2.4, "highest_NQR_line_MHz": 1.37}, "Na4": {"Vzz_1e21_V_per_m2": -1.0, "asymmetry": 0.5, "Vzz_axis": "at 17° to its shortest bond (to P)", "isotope": "23Na", "quadrupole_coupling_size_MHz": 2.51, "highest_NQR_line_MHz": 1.31}, "P": {"Vzz_1e21_V_per_m2": 0.94, "asymmetry": 0.18}}}, "ground_state": {"method": "r²SCAN", "program": "dft", "energy_above_hull_meV_per_atom": 0, "magnetic_order": "none"}, "notes_on_the_results": {"notes": ["Where the asymmetry is near 1, Vzz's sign and axis say little.", "The remaining notes are on the crystal's structure and ground state.", "At its size, the gap in r²SCAN is typically 20 to 40% too narrow, by our tests, and can be under half the real one."]}, "run_times": {"this_property": ["r²SCAN single point with electric field gradients (24 atoms, 5×5×5 k-mesh): 39 s on 4 vCPUs (Intel Xeon)."]}}